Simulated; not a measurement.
{"formula": "Ra2Ca(BO3)2", "space_group": "C2/m", "property": "relaxed structure and formation energy", "method": {"name": "r²SCAN", "program": "dft", "known_error": "On oxides and halides in our tests, it missed measured formation enthalpies by 0.07 eV per atom and volumes by 1% on average."}, "notes": ["A learned potential took the relaxation's first steps, and DFT finished it. No distortion of lower symmetry was looked for, except any that an order of spins or orbitals brings, so the crystal may be unstable against one.", "The values with spin–orbit coupling rest on a further run, with no atom moved. All the others leave it out.", "The hull is built from a list of measured and predicted phases of these elements, in the same method. Most of those were relaxed by a learned potential and then loosely by DFT, which in a few left the potential's cell as it was.", "A label such as O1 counts that element's sites, in the structure's order.", "The formation energy is relative to bcc Ra, fcc Ca, α-rhombohedral B and O₂ molecules.", "Our list of phases has no other structure of this formula, so none was compared.", "Nearly all the compounds of Ra from which the hull is built are copies of like elements' compounds, so a missing competing phase is likelier than usual.", "Radium has no stable isotope, so this crystal is radioactive.", "The gap in r²SCAN is typically 20 to 30% too narrow, by our tests."], "values": {"formation_energy_eV_per_atom": -3.034, "energy_above_hull_meV_per_atom": 0, "cohesive_energy_eV_per_atom": 6.16, "band_gap_eV": 4.86, "gap_is_direct": true, "least_direct_gap_eV": 4.86, "density_g_per_cm3": 6.34, "volume_Å3_per_atom": 14.52, "magnetic_order": "none", "formation_energy_with_spin_orbit_eV_per_atom": -3.033, "band_gap_with_spin_orbit_eV": 4.88, "least_direct_gap_with_spin_orbit_eV": 4.88, "dimensions_of_bonding": 3, "is_polar": false, "nearest_neighbours_Å": {"B–O": 1.39, "Ca–O": 2.33, "Ra–O": 2.84}, "neighbours": {"Ra": "12 O (9 at 2.84 to 3.18 and 3 at 3.60 to 3.71 Å) [distorted RaO₁₂ cuboctahedron]", "Ca": "6 O (4 at 2.33 and 2 at 2.35 Å) [CaO₆ octahedron, angles 85 to 95°]", "B": "3 O at 1.39 Å", "O1": "1 B at 1.39 Å, 1 Ca at 2.35 Å and 4 Ra (2 at 2.89, 1 at 3.18 and 1 at 3.60 Å)", "O2": "1 B at 1.39 Å, 1 Ca at 2.33 Å and 3 Ra (1 at 2.84, 1 at 2.86 and 1 at 3.02 Å)"}, "shortest_distances_of_other_pairs_Å": {"Ra–B": 3.27, "Ra–Ca": 3.67, "Ra–Ra": 3.72}, "lowest_mixture_of_other_formulas": [{"formula": "Ra3(BO3)2", "space_group": "R-3c", "share_of_atoms": 0.667, "formation_energy_eV_per_atom": -2.904, "structure_is_by_analogy": true}, {"formula": "Ca3(BO3)2", "space_group": "R-3c", "share_of_atoms": 0.333, "formation_energy_eV_per_atom": -3.146, "structure_is_from": "the Materials Project"}], "energy_above_that_mixture_meV_per_atom": -50}, "structure": {"cell": {"a": 9.83, "b": 5.547, "c": 6.706, "beta": 119.14}, "sites": [["Ra", "4i", 0.2158, 0, 0.6815], ["Ca", "2a", 0, 0, 0], ["B", "4i", 0.4283, 0, 0.2401], ["O", "4i", 0.274, 0, 0.1908], ["O", "8j", -0.0047, 0.2838, 0.7415]], "relaxed_in": "r²SCAN", "before_relaxation": {"source": "a guess, made by putting other elements into another crystal's structure, with its cell estimated from like compounds, by learned potentials and a fit to DFT's volumes", "space_group": "C2/m", "cell": {"a": 9.958, "b": 5.616, "c": 6.776, "beta": 119.67}, "sites": [["Ra", "4i", 0.2208, 0, 0.6829], ["Ca", "2a", 0, 0, 0], ["B", "4i", 0.424, 0, 0.241], ["O", "4i", 0.2735, 0, 0.2052], ["O", "8j", 0.0031, 0.2852, 0.7511]]}}, "notes_on_the_results": {"notes": ["Through its 12 O, Ra shares faces with 6 Ra, 4 Ca and 1 B, edges with 3 B, and corners with 12 Ra and 3 B. Through its 6 O, Ca shares faces with 8 Ra, and corners with 6 B. Through its 3 O, B shares a face with 1 Ra, edges with 3 Ra, and corners with 3 Ra and 3 Ca.", "The relaxed crystal is itself among the listed phases, one built by analogy with a form of Ba₂CaB₂O₆.", "No moments survive from a start with parallel spins.", "The band gap is direct, at Γ."]}, "run_times": {"relaxation_and_ground_state": ["The learned potential PET-MAD, first guess at the structure, which DFT may not use (11 atoms): 11 s on 4 vCPUs (AMD EPYC).", "r²SCAN single point, 3 runs (11 atoms): from 9 s (36 k-points) to 45 s (60 k-points, spin-polarised) on 4 vCPUs (Intel Xeon), summing to 83 s.", "r²SCAN relaxation (11 atoms, 60 k-points, 11 steps): 1.9 min on 4 vCPUs (Intel Xeon).", "r²SCAN single point with band energies, 2 runs (11 atoms, 60 k-points): 11 s (bands at 11 k-points) and 26 s (bands at 115 k-points) on 4 vCPUs (Intel Xeon).", "r²SCAN+SOC single point with band energies (11 atoms, 36 k-points, bands at 11 k-points): 42 s on 16 vCPUs (Intel Xeon).", "Together these used 27 vCPU-minutes."]}}